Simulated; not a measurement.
{"formula": "YRhGa", "space_group": "Pnma", "property": "shifts of the vibrations at Γ with pressure", "method": {"name": "harmonic modes at Γ, from force constants by perturbation theory in r²SCAN, in cells with 2% less and more volume, with the shape and atoms relaxed", "program": "The DFT code, with our own scripts for the modes and their slopes", "known_error": "In our only test on a metal, Sb, the slope was nearly twice the measured one, while in 14 insulators without moments, half of 62 measured slopes, all under 10 cm⁻¹ per GPa, were met within 0.4."}, "notes": ["A Grüneisen parameter is −d ln ν/d ln V, and a slope is that times the frequency over the bulk modulus, both at zero pressure and 0 K.", "In our tests, two codes' Grüneisen parameters differed by up to 0.15 for lines above 170 cm⁻¹, and mostly by up to 0.4 for those from 90 to 150, and none under 90 was compared. For a line near 90 cm⁻¹ that pressure softens fast, they were −5.9 and −4.4.", "In our tests on 20 non-magnetic metals in r²SCAN, 1.5 times the k-points along each axis changed the highest line's Grüneisen parameter by 3% or less in 18, and by 10 and 14% in the other two.", "The k-points can move a metal's low modes far: in our tests a denser mesh raised one by half in one metal, and made a large imaginary one real in another."], "caution": "Some of these results are doubtful; see the notes after them.", "structure": {"cell": {"a": 6.802, "b": 4.309, "c": 7.71}, "sites": [["Y", "4c", 0.0264, 0.25, 0.1885], ["Rh", "4c", 0.2721, 0.25, 0.8903], ["Ga", "4c", 0.1553, 0.25, 0.5689]], "relaxed_in": "r²SCAN", "starting_structure": "a calculated one from the Materials Project"}, "values": {"highest_mode_slope_cm-1_per_GPa": 3.1, "highest_mode_gruneisen_parameter": 1.82, "least_gruneisen_parameter_of_modes_from_50_cm-1": 0.6, "modes": [{"frequency_cm-1": 61, "symmetry": "Ag", "allowed_in": "Raman", "gruneisen_parameter": 1.2, "slope_cm-1_per_GPa": 0.6, "kinetic_energy_and_motion": "Rh 50%, Ga 31%, Y 20%"}, {"frequency_cm-1": 87, "symmetry": "B1u", "allowed_in": "infrared", "gruneisen_parameter": 1.0, "slope_cm-1_per_GPa": 0.8, "kinetic_energy_and_motion": "Rh 71%, Ga 21%"}, {"frequency_cm-1": 92, "symmetry": "B3g", "allowed_in": "Raman", "gruneisen_parameter": 1.8, "slope_cm-1_per_GPa": 1.4, "kinetic_energy_and_motion": "Rh 68%, Ga 32%"}, {"frequency_cm-1": 93, "symmetry": "Ag", "allowed_in": "Raman", "gruneisen_parameter": 1.4, "slope_cm-1_per_GPa": 1.1, "kinetic_energy_and_motion": "Rh 61%, Y 26%"}, {"frequency_cm-1": 97, "symmetry": "Au", "allowed_in": "neither Raman nor infrared", "gruneisen_parameter": 1.7, "slope_cm-1_per_GPa": 1.4, "kinetic_energy_and_motion": "Rh 53%, Ga 26%, Y 21%"}, {"frequency_cm-1": 99, "symmetry": "B1g", "allowed_in": "Raman", "gruneisen_parameter": 1.8, "slope_cm-1_per_GPa": 1.5, "kinetic_energy_and_motion": "Rh 46%, Ga 38%, Y 16%"}, {"frequency_cm-1": 108, "symmetry": "B3u", "allowed_in": "infrared", "gruneisen_parameter": 2.0, "slope_cm-1_per_GPa": 1.9, "kinetic_energy_and_motion": "Y 70%, Ga 20%"}, {"frequency_cm-1": 114, "symmetry": "Au", "allowed_in": "neither Raman nor infrared", "gruneisen_parameter": 1.9, "slope_cm-1_per_GPa": 1.9, "kinetic_energy_and_motion": "Y 77%, Rh 21%"}, {"frequency_cm-1": 119, "symmetry": "B2g", "allowed_in": "Raman", "gruneisen_parameter": 0.6, "slope_cm-1_per_GPa": 0.6, "kinetic_energy_and_motion": "Rh 66%, Ga 26%"}, {"frequency_cm-1": 120, "symmetry": "B1g", "allowed_in": "Raman", "gruneisen_parameter": 1.4, "slope_cm-1_per_GPa": 1.4, "kinetic_energy_and_motion": "Y 63%, Rh 35%"}, {"frequency_cm-1": 126, "symmetry": "Ag", "allowed_in": "Raman", "gruneisen_parameter": 2.3, "slope_cm-1_per_GPa": 2.5, "kinetic_energy_and_motion": "Y 61%, Rh 35%"}, {"frequency_cm-1": 131, "symmetry": "B3u", "allowed_in": "infrared", "gruneisen_parameter": 2.7, "slope_cm-1_per_GPa": 3.0, "kinetic_energy_and_motion": "Y 56%, Rh 42%"}, {"frequency_cm-1": 134, "symmetry": "B2u", "allowed_in": "infrared", "gruneisen_parameter": 2.8, "slope_cm-1_per_GPa": 3.2, "kinetic_energy_and_motion": "Rh 51%, Y 49%"}, {"frequency_cm-1": 137, "symmetry": "B2g", "allowed_in": "Raman", "gruneisen_parameter": 1.9, "slope_cm-1_per_GPa": 2.2, "kinetic_energy_and_motion": "Ga 53%, Y 42%"}, {"frequency_cm-1": 138, "symmetry": "B1u", "allowed_in": "infrared", "gruneisen_parameter": 2.3, "slope_cm-1_per_GPa": 2.8, "kinetic_energy_and_motion": "Y 49%, Rh 41%"}, {"frequency_cm-1": 138, "symmetry": "Ag", "allowed_in": "Raman", "gruneisen_parameter": 1.9, "slope_cm-1_per_GPa": 2.3, "kinetic_energy_and_motion": "Y 42%, Ga 33%, Rh 25%"}, {"frequency_cm-1": 140, "symmetry": "B3g", "allowed_in": "Raman", "gruneisen_parameter": 1.8, "slope_cm-1_per_GPa": 2.2, "kinetic_energy_and_motion": "Y 94%"}, {"frequency_cm-1": 143, "symmetry": "B3u", "allowed_in": "infrared", "gruneisen_parameter": 1.8, "slope_cm-1_per_GPa": 2.2, "kinetic_energy_and_motion": "Rh 77%, Ga 19%"}, {"frequency_cm-1": 144, "symmetry": "B2g", "allowed_in": "Raman", "gruneisen_parameter": 1.8, "slope_cm-1_per_GPa": 2.2, "kinetic_energy_and_motion": "Rh 90%"}, {"frequency_cm-1": 147, "symmetry": "B1u", "allowed_in": "infrared", "gruneisen_parameter": 2.3, "slope_cm-1_per_GPa": 2.9, "kinetic_energy_and_motion": "Ga 54%, Rh 31%"}, {"frequency_cm-1": 156, "symmetry": "B2g", "allowed_in": "Raman", "gruneisen_parameter": 2.1, "slope_cm-1_per_GPa": 2.7, "kinetic_energy_and_motion": "Y 62%, Rh 23%, Ga 15%"}, {"frequency_cm-1": 170, "symmetry": "Au", "allowed_in": "neither Raman nor infrared", "gruneisen_parameter": 2.12, "slope_cm-1_per_GPa": 3.1, "kinetic_energy_and_motion": "Ga 72%, Rh 26%"}, {"frequency_cm-1": 171, "symmetry": "B2g", "allowed_in": "Raman", "gruneisen_parameter": 1.82, "slope_cm-1_per_GPa": 2.7, "kinetic_energy_and_motion": "Ga 48%, Y 38%"}, {"frequency_cm-1": 173, "symmetry": "B3u", "allowed_in": "infrared", "gruneisen_parameter": 2.21, "slope_cm-1_per_GPa": 3.3, "kinetic_energy_and_motion": "Ga 58%, Rh 30%"}, {"frequency_cm-1": 174, "symmetry": "B1u", "allowed_in": "infrared", "gruneisen_parameter": 2.04, "slope_cm-1_per_GPa": 3.0, "kinetic_energy_and_motion": "Y 79%, Ga 19%"}, {"frequency_cm-1": 174, "symmetry": "B2u", "allowed_in": "infrared", "gruneisen_parameter": 1.74, "slope_cm-1_per_GPa": 2.6, "kinetic_energy_and_motion": "Ga 73%, Y 17%"}, {"frequency_cm-1": 182, "symmetry": "Ag", "allowed_in": "Raman", "gruneisen_parameter": 2.18, "slope_cm-1_per_GPa": 3.4, "kinetic_energy_and_motion": "Ga 54%, Y 34%"}, {"frequency_cm-1": 185, "symmetry": "B3g", "allowed_in": "Raman", "gruneisen_parameter": 1.9, "slope_cm-1_per_GPa": 3.0, "kinetic_energy_and_motion": "Ga 65%, Rh 29%"}, {"frequency_cm-1": 188, "symmetry": "B1g", "allowed_in": "Raman", "gruneisen_parameter": 2.23, "slope_cm-1_per_GPa": 3.6, "kinetic_energy_and_motion": "Ga 60%, Y 21%, Rh 19%"}, {"frequency_cm-1": 189, "symmetry": "B3u", "allowed_in": "infrared", "gruneisen_parameter": 1.78, "slope_cm-1_per_GPa": 2.9, "kinetic_energy_and_motion": "Ga 75%, Y 23%"}, {"frequency_cm-1": 192, "symmetry": "Ag", "allowed_in": "Raman", "gruneisen_parameter": 2.09, "slope_cm-1_per_GPa": 3.4, "kinetic_energy_and_motion": "Ga 65%, Rh 18%, Y 17%"}, {"frequency_cm-1": 200, "symmetry": "B1u", "allowed_in": "infrared", "gruneisen_parameter": 2.09, "slope_cm-1_per_GPa": 3.6, "kinetic_energy_and_motion": "Ga 69%, Rh 16%, Y 15%"}, {"frequency_cm-1": 202, "symmetry": "B2g", "allowed_in": "Raman", "gruneisen_parameter": 1.82, "slope_cm-1_per_GPa": 3.1, "kinetic_energy_and_motion": "Ga 52%, Y 47%"}], "bulk_modulus_GPa": 117, "percent_change_of_axes_for_1_percent_of_volume": {"a": 0.43, "b": 0.31, "c": 0.26}}, "ground_state": {"method": "r²SCAN", "program": "dft", "energy_above_hull_meV_per_atom": 0, "magnetic_order": "none"}, "notes_on_the_results": {"notes": ["If it's really a metal, free electrons largely hide the infrared lines.", "A separate calculation of its harmonic spectrum, by frozen waves, found no imaginary mode at its own wavevectors.", "The remaining notes are on the crystal's structure and ground state.", "Learned potentials relaxed some other structures of this formula and put them higher, and DFT didn't calculate them, so one may still be lower."]}, "run_times": {"this_property": ["r²SCAN relaxation in a fixed cell, 8 runs (12 atoms, 400 k-points): from 8 s (1 step) to 30 s (4 steps) on 16 vCPUs (AMD EPYC), summing to 2.5 min.", "r²SCAN DFPT Γ-point phonons with their ground state, 3 runs (12 atoms, 400 k-points): 21 to 26 min each on 16 vCPUs (AMD EPYC), summing to 74 min.", "Together these used 20 vCPU-hours."]}}